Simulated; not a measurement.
{"formula": "NiSnF6", "space_group": "R-3", "property": "Bader charges", "method": {"name": "r²SCAN+U (U = 2.4 eV on Ni), with Bader's analysis of the density", "program": "our DFT code", "known_error": "In our tests on over 100 crystals, our DFT code's and VASP's mean charges of an element differed by 0.01 e in the median, and by about 0.3 e at most, in perchlorates, where our DFT code's match a calculation with all the electrons."}, "notes": ["A Bader charge is not an oxidation state: in a salt it's usually smaller, and in an alloy it also counts how the atoms share the space.", "Our own script averages the atoms' charges, and gives any maximum of the density on a bond between two like atoms of a non-metal or metalloid to those atoms.", "The values leave out spin–orbit coupling.", "The remaining notes are on the crystal's structure and ground state.", "In our tests on five chlorides and bromides, the gap in r²SCAN with a U was up to 1.5 eV too narrow. We have tested no fluoride, whose gap may be several eV too narrow.", "r²SCAN+U can choose the wrong magnetic order, or give one to a crystal that really has none."], "structure": {"cell": {"a": 5.085, "c": 13.86}, "sites": [["Ni", "3a", 0, 0, 0], ["Sn", "3b", 0, 0, 0.5], ["F", "18f", 0.002, 0.3673, 0.2492]], "relaxed_in": "r²SCAN+U (U = 2.4 eV on Ni)", "starting_structure": "a calculated one from the Materials Project"}, "values": {"mean_charges_e": {"Ni": 1.55, "Sn": 2.87, "F": -0.74}, "mean_basin_volumes_Å3": {"Ni": 8.7, "Sn": 9.2, "F": 14.3}}, "ground_state": {"method": "r²SCAN+U", "program": "our DFT code", "energy_above_hull_meV_per_atom": 0, "magnetic_order": "antiferromagnetic"}, "run_times": {"this_property": ["Our DFT code, r²SCAN+U single point with Bader charges (16 atoms, 256 k-points, spin-polarised): 9 s on 16 vCPUs (AMD EPYC)."]}}